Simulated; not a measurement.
{"formula": "YCoSn", "space_group": "Pnma", "property": "orbital make-up of the electronic states", "method": {"name": "r²SCAN, with Löwdin's projections of the states", "program": "our DFT code", "known_error": "In our tests on 61 crystals, our DFT code and VASP agreed within 0.05 eV on a centre and 1 point on a share nine times in ten, but another choice of orbitals often changes a share by 10 to 60% of itself, and typically moves a centre by 0.1 eV, or by 0.3 for an early metal's d and 0.7 for a metal's p."}, "notes": ["Our DFT code projects the states on free atoms' orbitals, made orthogonal by Löwdin's method, and our own script averages over energy, so counts and shares are approximate.", "A shell's centre is the mean energy of the middle 80% of its filled states, over all its element's atoms, and its marks are the means around their 10% and 90% points. Its count includes its share of the bonds, so a formally empty shell has one too.", "Energies are from the Fermi level, and states are counted down to −12 eV, or −17 for Y 4d, Sn 5s and Sn 5p. A shell may have gaps between its marks, so its centre is a mean and needn't be a level. Weight in a distant band can pull a mark far out, and the centre too.", "Densities of states are of both spins, and are converged to about 5%, except beside narrow peaks and in dips. Those at the Fermi level are averaged over about 0.1 eV, so beside a steep edge they take in its tail.", "The rest of the states lies in shells that aren't named, such as most elements' outer s, or in no orbital, as between the atoms. Most metals' empty p shells aren't projected on, so their neighbours' counts and shares take in part of that weight.", "The d shell of Y is wide enough to take in part of the neighbours' states, so its weight in the filled states and at the Fermi level can be too high.", "These states are calculated without spin–orbit coupling, which would split Sn 5p.", "The remaining notes are on the crystal's structure and ground state.", "r²SCAN puts the magnetic metals Cr, Fe and Co too low in energy beside many of their compounds, so one that has been made can seem unstable, most of all where that element is among its competing phases.", "A non-collinear magnetic order, of which none was calculated, may be lower.", "r²SCAN can give a metal moments that are too large, or that the real one lacks, and can choose the wrong order."], "values": {"filled_shells": {"Y 4d": {"electrons_per_atom": 2.2, "centre_eV": -2.17, "lower_mark_eV": -6.4, "upper_mark_eV": -0.4}, "Co 3d": {"electrons_per_atom": 7.8, "centre_eV": -2.19, "lower_mark_eV": -3.5, "upper_mark_eV": -0.9}, "Sn 5s": {"electrons_per_atom": 1.4, "centre_eV": -7.97, "lower_mark_eV": -9.0, "upper_mark_eV": -5.1}, "Sn 5p": {"electrons_per_atom": 3.2, "centre_eV": -2.72, "lower_mark_eV": -4.6, "upper_mark_eV": -0.9}}, "states_at_the_fermi_level_per_eV_per_atom": 0.53, "mean_states_per_eV_per_atom_in_ranges_from_the_fermi_level": {"−1.5 to 0 eV": 0.95, "−0.3 to 0 eV": 0.48, "0 to 0.3 eV": 0.6, "0 to 1.5 eV": 0.62}, "shares_at_the_fermi_level_percent": {"Co 3d": 45, "Y 4d": 36, "Sn 5p": 11, "Sn 5s": 1, "the rest": 7}, "states_at_the_fermi_level_per_eV_per_atom_of_its_element": {"Y 4d": 0.58, "Co 3d": 0.71, "Sn 5s": 0.01, "Sn 5p": 0.18}}, "structure": {"cell": {"a": 7.365, "b": 4.586, "c": 7.486}, "sites": [["Y", "4c", 0.0227, 0.25, 0.2116], ["Co", "4c", 0.3421, 0.25, 0.9329], ["Sn", "4c", 0.2082, 0.25, 0.602]], "relaxed_in": "r²SCAN", "starting_structure": "a calculated one from the Materials Project"}, "ground_state": {"method": "r²SCAN", "program": "our DFT code", "energy_above_hull_meV_per_atom": 66, "magnetic_order": "antiferromagnetic"}, "notes_on_the_results": {"notes": ["Within 1.5 eV of the Fermi level the density of states, per eV and atom and averaged over about 0.1 eV, is highest (1.81) at −1.20 eV. It stays above half of that from −2.03 to −0.78 eV, which reaches beyond those 1.5 eV. Within 1.5 eV of the Fermi level it is lowest (0.32) at +0.65 eV."]}, "run_times": {"this_property": ["Our DFT code, r²SCAN single point with density of states (12 atoms, 200 k-points, 1,134-point k-mesh for the density of states, spin-polarised): 2.1 min on 16 vCPUs (AMD EPYC)."]}}